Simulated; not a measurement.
{"material": "amorphous Al₇₃Ca₁₆B₁₁ oxynitride with 7% N", "family": "silicate glasses and oxynitrides", "design": {"base": "Al", "second": "Ca", "second_percent": 16, "third": "B", "third_percent": 11, "fourth": null, "fourth_percent": 0, "nitrogen": 7}, "nominal_atomic_percent": {"Al": 30.78, "B": 4.64, "Ca": 6.75, "N": 4.05, "O": 53.79}, "method": "One cell of this glass, which learned potentials quenched from the melt and DFT then relaxed. One cell's values scatter about the glass's. Springs kept the hot anions from pairing. So fast a quench leaves more disorder than a real glass has, and the composition may really crystallise or unmix. VASP then calculated the cells in r²SCAN+rVV10 at one k-point, without spin. A cell counts as relaxed if no force is over 0.15 eV/Å. A learned potential proposes how the ions follow a strain or a field, and directions in which it slides are pinned. That can leave one cell's modulus a fifth too high. The moduli are Voigt's averages, an upper bound. Neighbours are counted within 1.32 times the cation's usual distance to its three nearest anions, and their means are over the cations. The mean bond length averages each kind of bond's median. The formation energy is from the elements' crystals and molecules, whose runs had their own cutoff and k-meshes, with no correction. The electrons' responses are plain r²SCAN's. The spectrum is of independent electrons on a finer mesh, with the empty bands raised by HSE06's shift. Tauc's line is fitted where α is 30,000 to 200,000 per cm, and no gap is given where it ends well below the cells' lowest transitions. The index is at 633 nm, from ε∞ in a finite field, with that spectrum's dispersion.", "check_against_measurements": {"summary": "Against measurements on dense films and bulk glasses of oxides and oxynitrides, this method's mean error, and its root-mean-square error in a change, were: density 1% low and 5% (45 cases); Young's modulus 18% low and 21% (29 cases); index 1% high and 3% (34 cases); dielectric constant κ 3% low and 37% (76 cases); Tauc gap 13% low and 23% (31 cases, and 1 with no value). Over amorphous materials of all sorts, they were 1% high and 2% for 50 bond lengths, and 1% high and 13% for 53 coordination numbers. No formation energy or thermal conductivity was compared.", "properties": {"density": {"bar": "met", "least_change_taken_as_resolved": "12%"}, "Young's modulus": {"bar": "missed, with an error in a change of 21% (23% among films), against a bar of 11% and 64% for predicting no change", "least_change_taken_as_resolved": "26%"}, "refractive index": {"bar": "missed, with an error in a change of 4.1% among films, against a bar of 3.5% and 19% for predicting no change", "least_change_taken_as_resolved": "7%"}, "dielectric constant κ": {"bar": "missed, with an error in a change of 37% (45% among films), against a bar of 15% and 90% for predicting no change", "least_change_taken_as_resolved": "57%"}, "Tauc gap": {"bar": "missed, with an error in a change of 23%, against a bar of 9% and 39% for predicting no change", "least_change_taken_as_resolved": "26%"}, "mean bond length": {"bar": "missed, with an error in a change of 2.7% among films, against a bar of 2% and 22% for predicting no change", "least_change_taken_as_resolved": "4%"}, "mean coordination number": {"bar": "missed, with an error in a change of 13% (15% among films), against a bar of 10% and 69% for predicting no change", "least_change_taken_as_resolved": "17%"}}}, "atoms_in_the_cell": {"Al": 30, "B": 4, "Ca": 7, "N": 4, "O": 52}, "density_g_per_cm3": 2.981, "youngs_modulus_gpa": 118.511, "mean_coordination": 4.61, "mean_bond_length_angstrom": 1.923, "formation_energy_ev_per_atom": -3.042, "bulk_modulus_gpa": 87.625, "shear_modulus_gpa": 46.49, "failures": [], "structure_from_the_learned_potential": {"cubic_cell_side_angstrom": 10.405, "positions_angstrom": {"Al": [[3.713, 0.408, 8.405], [8.164, 8.569, 5.638], [0.817, 2.681, 2.759], [0.355, 5.814, 2.89], [0.706, 8.291, 7.776], [0.299, 7.396, 0.498], [2.971, 8.267, 10.102], [6.55, 4.515, 9.22], [6.732, 0.646, 6.903], [9.148, 1.111, 2.265], [5.436, 8.372, 8.244], [6.711, 9.268, 2.883], [1.778, 3.943, 5.163], [5.747, 7.498, 5.667], [1.242, 1.527, 7.422], [1.309, 9.786, 2.039], [2.424, 4.938, 0.807], [3.178, 6.677, 6.275], [4.999, 2.547, 8.981], [5.68, 4.519, 1.802], [7.645, 6.908, 3.09], [6.825, 1.741, 0.685], [1.398, 4.462, 7.845], [2.064, 2.607, 10.094], [3.808, 5.605, 8.743], [7.292, 7.052, 0.182], [9.362, 5.8, 8.713], [1.0, 8.322, 4.806], [10.162, 6.232, 5.784], [4.267, 0.092, 1.687]], "B": [[5.95, 5.032, 4.22], [9.148, 0.274, 7.245], [3.208, 1.767, 3.811], [7.441, 5.99, 5.948]], "Ca": [[3.65, 9.801, 5.23], [8.913, 3.051, 5.4], [9.124, 2.605, 9.098], [3.316, 6.284, 3.279], [6.113, 1.741, 3.726], [4.811, 3.459, 6.122], [8.671, 9.629, 9.881]], "N": [[6.153, 5.588, 5.505], [4.973, 4.257, 8.402], [7.018, 8.142, 4.307], [1.384, 6.296, 1.46]], "O": [[5.645, 0.477, 0.681], [3.124, 5.1, 5.279], [6.755, 8.142, 9.348], [8.591, 5.454, 5.466], [1.579, 3.297, 1.224], [5.762, 9.328, 6.72], [9.781, 8.076, 5.333], [6.546, 5.439, 0.349], [0.909, 4.308, 3.566], [1.763, 9.375, 3.71], [5.173, 1.233, 7.792], [10.136, 6.818, 7.511], [7.216, 7.987, 1.674], [7.966, 4.863, 8.352], [1.88, 8.147, 6.376], [6.654, 2.739, 9.632], [1.021, 6.633, 4.362], [6.299, 5.729, 3.024], [4.091, 7.583, 4.982], [9.969, 1.453, 6.828], [6.452, 2.965, 1.832], [0.048, 4.484, 8.962], [2.414, 5.889, 7.672], [4.048, 9.218, 9.028], [9.12, 6.2, 2.689], [0.892, 1.794, 9.138], [0.538, 0.952, 2.093], [7.775, 0.241, 2.903], [1.304, 8.074, 9.457], [2.549, 4.267, 9.532], [8.06, 0.703, 8.201], [4.105, 1.562, 4.803], [5.065, 9.791, 3.085], [9.977, 9.644, 7.881], [2.456, 0.288, 7.231], [4.654, 6.999, 7.425], [1.986, 2.335, 4.17], [2.871, 9.455, 1.083], [6.842, 2.081, 5.85], [10.383, 8.932, 1.257], [3.395, 1.393, 2.508], [8.286, 10.212, 6.136], [2.091, 3.032, 6.909], [7.444, 7.215, 6.661], [5.314, 3.902, 3.926], [9.103, 6.922, 10.117], [3.555, 1.708, 9.665], [0.458, 4.628, 6.194], [3.967, 4.805, 1.656], [3.711, 6.705, 10.11], [8.541, 1.299, 0.593], [9.45, 2.515, 3.268]]}}, "structure_relaxed_by_dft": {"cubic_cell_side_angstrom": 10.403, "positions_angstrom": {"Al": [[3.714, 0.407, 8.406], [8.158, 8.558, 5.635], [0.811, 2.688, 2.761], [0.359, 5.821, 2.887], [0.721, 8.297, 7.774], [0.3, 7.404, 0.496], [2.978, 8.265, 10.108], [6.545, 4.524, 9.211], [6.726, 0.641, 6.908], [9.151, 1.108, 2.262], [5.434, 8.375, 8.242], [6.71, 9.257, 2.889], [1.773, 3.939, 5.165], [5.74, 7.477, 5.685], [1.237, 1.525, 7.416], [1.307, 9.79, 2.033], [2.423, 4.938, 0.817], [3.18, 6.673, 6.272], [5.005, 2.542, 9.007], [5.689, 4.517, 1.8], [7.637, 6.895, 3.089], [6.837, 1.746, 0.686], [1.393, 4.466, 7.843], [2.048, 2.606, 10.097], [3.793, 5.581, 8.761], [7.295, 7.056, 0.18], [9.359, 5.81, 8.705], [1.0, 8.327, 4.801], [10.167, 6.235, 5.784], [4.266, 0.1, 1.678]], "B": [[5.953, 5.002, 4.237], [9.148, 0.271, 7.233], [3.209, 1.766, 3.812], [7.437, 5.973, 5.972]], "Ca": [[3.654, 9.789, 5.232], [8.886, 3.059, 5.38], [9.117, 2.609, 9.088], [3.318, 6.265, 3.288], [6.097, 1.736, 3.724], [4.799, 3.444, 6.133], [8.688, 9.637, 9.868]], "N": [[6.158, 5.56, 5.521], [4.964, 4.248, 8.408], [7.005, 8.124, 4.309], [1.392, 6.305, 1.456]], "O": [[5.626, 0.51, 0.66], [3.124, 5.096, 5.28], [6.753, 8.146, 9.346], [8.596, 5.459, 5.47], [1.573, 3.301, 1.231], [5.752, 9.343, 6.722], [9.779, 8.073, 5.334], [6.551, 5.441, 0.349], [0.898, 4.314, 3.571], [1.762, 9.382, 3.704], [5.182, 1.236, 7.811], [10.15, 6.822, 7.51], [7.201, 7.978, 1.677], [7.955, 4.886, 8.335], [1.884, 8.14, 6.369], [6.672, 2.75, 9.634], [1.024, 6.634, 4.361], [6.312, 5.701, 3.036], [4.096, 7.572, 4.969], [9.965, 1.455, 6.809], [6.48, 2.971, 1.839], [0.043, 4.49, 8.959], [2.423, 5.886, 7.671], [4.044, 9.212, 9.022], [9.124, 6.213, 2.68], [0.877, 1.798, 9.13], [0.544, 0.958, 2.1], [7.771, 0.237, 2.894], [1.313, 8.072, 9.456], [2.534, 4.273, 9.539], [8.065, 0.707, 8.2], [4.098, 1.548, 4.815], [5.065, 9.792, 3.073], [9.986, 9.643, 7.871], [2.454, 0.286, 7.232], [4.667, 7.013, 7.392], [1.989, 2.345, 4.163], [2.87, 9.461, 1.083], [6.833, 2.071, 5.842], [10.375, 8.941, 1.25], [3.414, 1.405, 2.507], [8.276, 10.201, 6.135], [2.088, 3.032, 6.91], [7.431, 7.219, 6.663], [5.299, 3.88, 3.939], [9.101, 6.929, 10.112], [3.537, 1.715, 9.659], [0.462, 4.633, 6.197], [3.971, 4.797, 1.656], [3.729, 6.709, 10.1], [8.549, 1.295, 0.589], [9.445, 2.518, 3.261]]}}, "run_times": ["melt and quench on the learned potential PET-MAD-S 1.6 (with VASP's single points, to correct its pressure), 6 runs (97 to 102 atoms): 5,254 to 6,479 s each on 4 vCPUs (AMD EPYC).", "r²SCAN+rVV10 relaxation in VASP, 6 runs (97 to 102 atoms): 223 to 808 s each on 16 vCPUs (AMD EPYC, Intel Xeon).", "r²SCAN response to a field in VASP, 4 runs (100 to 102 atoms): 791 to 1,341 s each on 16 vCPUs (AMD EPYC, Intel Xeon).", "r²SCAN+rVV10 force constants in VASP, 4 runs (100 to 102 atoms): 423 to 632 s each on 16 vCPUs (AMD EPYC, Intel Xeon).", "r²SCAN+rVV10 elastic constants in VASP, 6 runs (97 to 102 atoms): 592 to 1,063 s each on 16 vCPUs (AMD EPYC, Intel Xeon).", "HSE06 levels in VASP, 4 runs (100 to 102 atoms): 82 to 234 s each on 16 vCPUs (AMD EPYC, Intel Xeon).", "r²SCAN optical spectrum in VASP, 4 runs (100 to 102 atoms): 334 to 978 s each on 16 vCPUs (AMD EPYC)."]}